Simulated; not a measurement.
{"formula": "Ta2V2Mo3", "space_group": "C2/m", "property": "relaxed structure and formation energy", "method": {"name": "r²SCAN", "program": "dft", "known_error": "On alloys and other crystals with few anions or none in our tests, it missed measured formation enthalpies by 0.05 eV per atom and volumes by 1.5% on average. Its competing phases and elements may have used any of our builds. Put on one zero, their energies agreed within 0.13 meV per atom in nine of ten, but about one magnetic run in fifty ended in another state."}, "notes": ["A learned potential took the relaxation's first steps, and DFT finished it. No distortion of lower symmetry was looked for, except any that an order of spins or orbitals brings, so the crystal may be unstable against one.", "The values with spin–orbit coupling rest on a further run, with no atom moved. All the others leave it out.", "The hull is built from a list of measured and predicted phases of these elements, in the same method. Most of those were relaxed by a learned potential and then loosely by DFT, which in a few left the potential's cell as it was.", "In our tests the cohesive energies of 22 transition metals missed by 0.4 eV per atom on average, and a compound carries its elements' errors in proportion.", "The states at the Fermi level are averaged over about 0.1 eV.", "A label such as Mo1 counts that element's sites, in the structure's order.", "The formation energy is relative to bcc Ta, bcc V and bcc Mo.", "Our list of phases has no other structure of this formula, so none was compared."], "structure": {"cell": {"a": 9.503, "b": 4.431, "c": 5.198, "beta": 95.03}, "sites": [["Ta", "4i", 0.429, 0, 0.7194], ["V", "4i", 0.1417, 0, 0.577], ["Mo", "2a", 0, 0, 0], ["Mo", "4i", 0.2808, 0, 0.1517]], "relaxed_in": "r²SCAN", "before_relaxation": {"source": "a calculated one from the Alexandria database", "space_group": "C2/m", "cell": {"a": 9.522, "b": 4.467, "c": 5.227, "beta": 94.93}, "sites": [["Ta", "4i", 0.4286, 0, 0.7186], ["V", "4i", 0.1417, 0, 0.5759], ["Mo", "2a", 0, 0, 0], ["Mo", "4i", 0.2813, 0, 0.1512]]}}, "values": {"formation_energy_eV_per_atom": -0.093, "energy_above_hull_meV_per_atom": 85, "cohesive_energy_eV_per_atom": 6.11, "band_gap_eV": 0.0, "states_at_fermi_level_per_eV_per_atom": 0.82, "unenhanced_sommerfeld_coefficient_mJ_per_K2_per_mol_of_atoms": 1.94, "density_g_per_cm3": 11.45, "volume_Å3_per_atom": 15.57, "magnetic_order": "none", "formation_energy_with_spin_orbit_eV_per_atom": -0.096, "band_gap_with_spin_orbit_eV": 0.0, "states_at_fermi_level_with_spin_orbit_per_eV_per_atom": 0.83, "dimensions_of_bonding": 3, "is_polar": false, "nearest_neighbours_Å": {"V–Mo": 2.67, "Ta–Mo": 2.71}, "neighbours": {"Ta": "7 Mo at 2.71 to 3.16 Å, 5 V (2 at 2.75, 1 at 2.77 and 2 at 3.13 Å) and 2 Ta at 2.75 and 3.11 Å", "V": "6 Mo (4 at 2.67 to 2.69 and 2 at 3.16 to 3.18 Å), 3 V (1 at 2.74 and 2 at 3.17 Å) and 5 Ta (2 at 2.75, 1 at 2.77 and 2 at 3.13 Å)", "Mo1": "4 V (2 at 2.68 and 2 at 3.18 Å), 4 Ta at 2.71 Å and 6 Mo (2 at 2.72 and 4 at 3.19 Å)", "Mo2": "4 V (1 at 2.67, 2 at 2.69 and 1 at 3.16 Å), 5 Mo (1 at 2.72, 2 at 2.75 and 2 at 3.19 Å) and 5 Ta at 2.75 to 3.16 Å"}, "lowest_mixture_of_other_formulas": [{"formula": "Ta2V3Mo", "space_group": "R-3m", "share_of_atoms": 0.396, "formation_energy_eV_per_atom": -0.18, "structure_is_from": "Alexandria"}, {"formula": "Ta2Mo3", "space_group": "I4/mmm", "share_of_atoms": 0.385, "formation_energy_eV_per_atom": -0.199, "structure_is_from": "Alexandria"}, {"formula": "V2Mo3", "space_group": "R-3m", "share_of_atoms": 0.22, "formation_energy_eV_per_atom": -0.137, "structure_is_from": "Alexandria"}], "energy_above_that_mixture_meV_per_atom": 85}, "notes_on_the_results": {"notes": ["No lower state came from starting with parallel or opposed spins."]}, "run_times": {"relaxation_and_ground_state": ["The learned potential PET-OMat, first guess at the structure, which DFT may not use (7 atoms): 9 s on 4 vCPUs (AMD EPYC).", "r²SCAN single point, 16 runs (7 atoms): from 6 s (320 k-points, light settings) to 44 s (300 k-points, spin-polarised, light settings) on 4 vCPUs (AMD EPYC), summing to 5.8 min.", "r²SCAN single point, 5 runs: from 9 s (7 atoms, 864 k-points) to 13 s (14 atoms, 150 k-points, spin-polarised, light settings) on 16 vCPUs (AMD EPYC), summing to 57 s.", "r²SCAN relaxation, 2 runs (7 atoms, 6 steps): 10 s (360 k-points) and 19 s (864 k-points) on 16 vCPUs (AMD EPYC).", "r²SCAN single point with band energies (7 atoms, 480 k-points, bands at 578 k-points): 10 s on 16 vCPUs (AMD EPYC).", "r²SCAN single point with density of states (7 atoms, 162 k-points, 1,296-point k-mesh for the density of states): 8 s on 16 vCPUs (AMD EPYC).", "r²SCAN+SOC single point with density of states (7 atoms, 162 k-points, 1,296-point k-mesh for the density of states): 18 s on 16 vCPUs (AMD EPYC).", "Together these used 56 vCPU-minutes."]}}